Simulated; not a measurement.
{"formula": "In2CrF6", "space_group": "P-1", "property": "effective masses", "method": {"name": "r²SCAN+U without spin–orbit coupling or phonons, as the bare bands' conductivity masses, averaged over each edge's carriers at 300 K", "program": "The DFT code and BoltzTraP2 26.3.1"}, "notes": ["A carrier's mass is the harmonic mean over directions.", "The distance to the next band is the least at one k-point, among the states within 0.1 eV of the edge.", "Spin–orbit coupling on its heavy atoms can change the masses markedly.", "The moments are held in their order, which a real crystal may have lost at 300 K. Another order, even of nearly the same energy, can halve or double a heavy mass.", "Values are capped at 50 mₑ. A heavier mass is only rough, and the interpolation's noise can make it far too light.", "These masses can depend strongly on the U, and with the same U two codes differed by a quarter in one of our tests. Real carriers in such a crystal may hop as small polarons, which are left out.", "The remaining notes are on the crystal's structure and ground state.", "In our tests on five chlorides and bromides, the gap in r²SCAN with a U was up to 1.5 eV too narrow. We have tested no fluoride, whose gap may be several eV too narrow.", "r²SCAN+U can choose the wrong magnetic order, or give one to a crystal that really has none."], "caution": "Some of these results are doubtful; see the notes after them.", "structure": {"cell": {"a": 5.016, "b": 5.027, "c": 5.645, "alpha": 74.39, "beta": 66.84, "gamma": 85.98}, "sites": [["In", "2i", 0.3915, 0.4189, 0.3446], ["Cr", "1a", 0, 0, 0], ["F", "2i", 0.042, 0.7626, 0.338], ["F", "2i", 0.2482, 0.3769, 0.0551], ["F", "2i", 0.3924, 0.9431, 0.7628]], "relaxed_in": "r²SCAN+U (U = 1 eV on Cr)", "starting_structure": "a calculated one from the Alexandria database"}, "values": {"electron_mass_mₑ": 1.2, "electron_masses_by_direction_mₑ": {"at 9° from [111]": 0.63, "at 8° from [10−1]": 1.6, "at 20° from the normal to the ac plane": 4.7}, "electron_density_of_states_mass_mₑ": 1.7, "effective_density_of_conduction_states_at_300_K_per_cm3": 5.4e+19, "distance_to_the_next_conduction_band_of_its_spin_eV": 0.84, "hole_mass_mₑ": 13, "hole_masses_by_direction_mₑ": {"at 9° from [111]": 6.9, "at 18° from [01−1]": 16, "at 21° from [1−1−1]": "over 50"}, "hole_density_of_states_mass_mₑ": 11, "effective_density_of_valence_states_at_300_K_per_cm3": 9.1e+20, "distance_to_the_next_valence_band_of_its_spin_eV": 0.74}, "ground_state": {"method": "r²SCAN+U", "program": "dft", "energy_above_hull_meV_per_atom": 32, "magnetic_order": "antiferromagnetic"}, "notes_on_the_results": {"notes": ["Holes: 6.86 mₑ at 9° from [111], 16.5 at 18° from [01−1] and 51 at 21° from [1−1−1], with a harmonic mean of 13.3. Their density-of-states mass, with all bands and valleys, is 11.0 mₑ. At the edge's own wavevector, the next band of its spin lies 0.83 eV lower. Among the states within 0.1 eV of the edge, that vertical distance falls to about 0.74 eV.", "The gap of these bands, 1.66 eV, is well under HSE06's, 2.84, but HSE06 can overstate the gaps of such compounds, so either may be the nearer.", "The magnetic cell is twice as large as the crystal's primitive cell. That folds the bands, so the next band can be the same one, brought from another wavevector."], "on_the_method": {"known_error": "We have no test on magnets or on bands as narrow as its holes', whose masses depend strongly on the functional and the U, and whose real carriers often hop as small polarons."}}, "run_times": {"this_property": ["r²SCAN+U single point with band energies, 5 runs (18 atoms, 168 k-points, spin-polarised): from 38 s (bands at 308 k-points) to 51 s (bands at 320 k-points) on 16 vCPUs (AMD EPYC), summing to 3.9 min.", "BoltzTraP2, band interpolation and Boltzmann transport (18 atoms, 6 bands, 639 irreducible k-points): 9 s on 4 vCPUs (AMD EPYC).", "Together these used 63 vCPU-minutes."]}}